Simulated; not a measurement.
{"material": "amorphous SiO₂/largely crystalline HfO₂ with an oxide layer of 75% Tc and 25% Ba", "family": "dipole layers between amorphous silica and largely crystalline hafnia", "design": {"dopant": "Tc", "codopant": "Ba", "share": 25}, "added_cations_1e14_per_cm2": {"Ba": 1.81, "Tc": 5.44}, "method": "Learned potentials made this structure. NEP89 quenched the two films, and PET-MAD relaxed them, and then, with every mass set to 25 u, melted the middle of the stack at 5000 K, held it at 3200 K for 4.5 ps, cooled it to 1400 K in 9 ps and then to 100 K, and relaxed it. r²SCAN at 500 eV (PAW, Γ point, dipole correction) then relaxed it for up to 12 steps, towards 0.12 eV/Å. Atoms tagged 0 stayed where the potentials put them, and those tagged 2 moved as one body. The undoped stacks' and crystalline oxides' values were calculated beforehand in the DFT code, with the same PAW files. A threshold shift is the vacuum step of a blank, which is the same stack with a layer of HfO₂, less this stack's. In trials with Tc alone, no chain of bonds joined the silica to the hafnia in 8 of 11 cells. The shift of such a cell is that of two separate faces with the oxide between them, and not of a bonded gate stack.", "check_against_measurements": "This method missed its check: for six elements, differences between mean shifts were 0.32 V off, where 0.25 was allowed and predicting no change gives 0.44. That supports a large change's direction, and not its size. The other quantities are unchecked. No measured shift was compared for Ba. No measured shift was compared for Tc.", "limits": "There is no silicon channel, gate metal or fixed charge, and the layer was put at the interface by hand. The potentials have no explicit long-range electrostatics. PET-MAD's energies favour large dipoles more than r²SCAN's do, so it probably exaggerates differences between layers. The slab's free faces can set its gap. The melt's height is fixed by an assumed volume for each oxide, which the added thickness mostly repeats.", "note": "This is one small glass. Its step scatters from glass to glass by 0.6 to 1.2 V, depending on the layer, so only the mean of many is a prediction. A state's shares are as the DFT code divides it among the atoms, and another division would give other shares.", "zero_of_the_shifts": "The blank only adds HfO₂ to HfO₂, which should shift nothing, yet its vacuum step lies 0.26 ± 0.05 V from that of the stack with no layer, for an unknown cause. So the zero of these shifts is unsure by about that much, and those from the blank were mostly more negative than the measured ones.", "left_out_of_the_mean_because": "the gap was under 0.2 eV", "r2SCAN": {"vacuum_step_hafnia_less_silica_eV": 0.853, "slab_gap_eV": 0.04, "highest_filled_state_shares": {"O": 0.95, "Si": 0.0, "Hf": 0.05, "Ba": 0.0, "Tc": 0.0}, "lowest_empty_state_shares": {"O": 0.49, "Si": 0.02, "Hf": 0.0, "Ba": 0.0, "Tc": 0.5}, "threshold_shift_V": -2.276, "largest_force_left_eV_per_angstrom": 2.255, "dopants": {"Ba": {"effective_coordination_number": 5.55, "oxygen_bond_angstrom": 2.677, "share_of_its_oxygens_on_Si": 0.4, "share_of_its_oxygens_on_Hf": 0.2}, "Tc": {"effective_coordination_number": 4.0, "oxygen_bond_angstrom": 1.735, "share_of_its_oxygens_on_Si": 0.19, "share_of_its_oxygens_on_Hf": 0.35}}, "Si_O_Si_bridges": 44, "oxygens_on_one_Si": 8, "O_O_bonds": 0}, "structure_from_the_learned_potentials": {"cell_angstrom": [10.5, 10.5, 32.0], "elements": "O O Si O O O O O O Si Si O Si Si Si O O O Si O O O Si O O O Si Si O O Si O O O Si O Si O O Si O O O O O Si O Si O Si Si O O Si Si Si O O O O O Si O O O O Si Si O O O O Hf Hf O Hf O O Hf O Hf O O Hf Hf O Hf O Hf O O O O O O Hf O O O O O Hf O Hf O O Hf Hf O O Hf O O O O O O O O O Hf O O O O Hf O O Hf Hf Hf O O Hf O Hf Hf O O O O O Hf O Ba O Tc O O O O O O O Tc Ba Tc O O O O O O O Tc O O Tc O Tc O O O O O", "tags": "1000010001111101010001000001111010010001110111011001110010010001001010101112121211112221212222111111221111212121222121221211221211112222222211221111111111111111111111111111111", "positions_angstrom": [[5.413, 4.237, 10.351], [2.27, 1.735, 8.566], [4.449, 5.534, 6.368], [8.019, 7.15, 5.375], [8.524, 3.012, 6.6], [0.07, 5.049, 10.646], [5.318, 6.712, 5.627], [0.569, 9.319, 8.816], [6.514, 10.289, 7.866], [2.766, 0.718, 9.706], [3.045, 6.742, 14.828], [5.839, 8.862, 9.972], [9.571, 1.419, 14.279], [1.314, 1.464, 11.976], [6.81, 8.898, 8.683], [0.068, 2.476, 18.615], [5.598, 1.404, 6.003], [8.345, 9.028, 9.297], [6.651, 0.181, 6.268], [6.735, 7.722, 7.573], [9.37, 0.597, 8.019], [2.788, 1.624, 12.725], [8.494, 4.187, 7.712], [1.124, 5.967, 8.491], [9.398, 8.479, 7.066], [2.342, 7.92, 7.344], [1.857, 1.486, 6.978], [10.033, 3.532, 10.311], [4.008, 1.464, 10.382], [9.546, 7.902, 13.093], [8.414, 3.86, 12.704], [7.057, 4.287, 8.413], [3.899, 8.08, 14.864], [2.818, 5.676, 6.274], [5.484, 4.293, 8.758], [0.48, 7.372, 10.846], [4.62, 2.615, 6.5], [8.17, 0.663, 5.831], [8.886, 5.684, 7.296], [5.459, 8.829, 11.59], [1.59, 6.828, 15.57], [6.664, 8.476, 12.522], [1.88, 10.378, 6.746], [4.235, 7.734, 11.631], [0.716, 2.64, 10.981], [1.206, 6.095, 10.085], [4.791, 5.529, 7.963], [3.508, 6.366, 12.021], [4.781, 10.287, 12.188], [1.972, 9.331, 7.979], [1.638, 6.504, 7.024], [9.37, 5.189, 12.977], [0.275, 1.162, 13.174], [5.494, 4.049, 11.957], [9.27, 1.555, 6.696], [6.573, 7.714, 5.953], [2.663, 5.881, 10.685], [0.367, 1.914, 6.419], [4.869, 4.063, 5.768], [5.219, 2.508, 12.41], [4.868, 2.918, 8.102], [9.285, 6.987, 6.414], [3.149, 9.836, 8.971], [6.911, 4.395, 12.661], [9.59, 3.572, 8.74], [6.321, 9.27, 5.481], [4.248, 1.297, 11.969], [9.541, 9.507, 8.322], [1.662, 0.336, 10.86], [3.066, 2.214, 6.181], [4.464, 5.146, 12.486], [0.346, 6.641, 6.023], [4.648, 9.91, 22.538], [8.34, 9.788, 22.423], [10.079, 0.664, 22.888], [3.029, 0.789, 25.087], [5.342, 8.31, 21.643], [8.279, 9.88, 24.609], [4.877, 4.393, 22.462], [6.528, 7.475, 26.622], [6.492, 6.713, 21.048], [5.186, 2.178, 18.717], [3.006, 5.862, 23.057], [1.496, 9.242, 19.189], [10.029, 6.036, 25.099], [3.025, 4.662, 26.572], [8.282, 3.372, 26.195], [6.373, 6.248, 15.993], [4.78, 8.623, 26.193], [6.516, 3.235, 22.802], [1.28, 7.152, 24.806], [4.778, 1.907, 24.802], [4.779, 7.154, 24.804], [3.027, 9.913, 26.555], [2.705, 2.845, 19.68], [10.041, 1.655, 21.044], [4.204, 0.766, 20.853], [1.3, 5.875, 21.067], [6.519, 0.165, 22.916], [10.014, 5.783, 23.007], [10.027, 7.474, 26.621], [3.029, 6.036, 25.099], [2.932, 0.529, 23.03], [1.464, 4.486, 22.528], [4.544, 5.004, 17.994], [1.657, 8.669, 17.186], [6.528, 6.039, 25.096], [1.276, 9.788, 22.504], [10.033, 2.222, 26.615], [3.125, 3.43, 22.229], [8.279, 8.626, 26.194], [4.521, 5.921, 21.039], [8.284, 4.631, 24.616], [1.283, 1.906, 24.797], [1.274, 9.878, 24.608], [8.444, 5.732, 20.904], [6.531, 9.918, 26.565], [2.957, 8.592, 22.637], [4.784, 9.879, 24.609], [10.034, 4.664, 26.573], [6.92, 3.319, 19.242], [3.029, 2.219, 26.622], [8.715, 0.276, 20.758], [8.047, 8.119, 21.358], [4.775, 4.628, 24.616], [4.778, 3.372, 26.197], [6.238, 7.417, 19.028], [6.53, 4.665, 26.567], [2.982, 7.147, 21.254], [8.177, 4.24, 22.293], [9.935, 7.058, 21.488], [6.574, 5.852, 22.918], [8.278, 7.155, 24.804], [10.031, 0.787, 25.089], [6.529, 2.225, 26.618], [1.279, 8.622, 26.193], [6.529, 0.789, 25.09], [3.032, 7.472, 26.625], [10.028, 9.916, 26.564], [8.28, 1.906, 24.802], [10.03, 8.595, 22.867], [1.163, 0.411, 20.596], [1.282, 3.371, 26.195], [1.279, 4.627, 24.614], [3.162, 10.15, 15.638], [10.344, 10.472, 17.81], [5.379, 4.937, 16.518], [2.896, 0.449, 18.304], [10.391, 1.957, 15.719], [7.046, 4.396, 17.707], [8.478, 2.938, 20.465], [8.77, 2.765, 13.809], [10.247, 3.309, 22.242], [6.282, 4.464, 20.649], [3.708, 1.545, 19.406], [7.346, 8.53, 14.859], [0.532, 7.066, 17.113], [0.872, 5.533, 17.712], [8.199, 6.76, 11.013], [8.733, 0.198, 14.726], [8.153, 1.689, 17.69], [5.392, 9.334, 16.987], [6.261, 10.222, 19.472], [1.012, 8.376, 20.974], [9.825, 1.536, 17.408], [8.716, 3.292, 11.207], [3.872, 5.478, 15.443], [6.447, 9.004, 18.32], [3.148, 8.333, 19.611], [9.59, 6.703, 11.92], [8.008, 9.088, 17.673], [0.051, 7.783, 18.746], [5.512, 3.4, 15.798], [9.539, 7.104, 16.308], [2.504, 6.496, 13.275]]}, "structure_after_r2SCAN": {"cell_angstrom": [10.5, 10.5, 32.0], "elements": "O O Si O O O O O O Si Si O Si Si Si O O O Si O O O Si O O O Si Si O O Si O O O Si O Si O O Si O O O O O Si O Si O Si Si O O Si Si Si O O O O O Si O O O O Si Si O O O O Hf Hf O Hf O O Hf O Hf O O Hf Hf O Hf O Hf O O O O O O Hf O O O O O Hf O Hf O O Hf Hf O O Hf O O O O O O O O O Hf O O O O Hf O O Hf Hf Hf O O Hf O Hf Hf O O O O O Hf O Ba O Tc O O O O O O O Tc Ba Tc O O O O O O O Tc O O Tc O Tc O O O O O", "tags": "1000010001111101010001000001111010010001110111011001110010010001001010101112121211112221212222111111221111212121222121221211221211112222222211221111111111111111111111111111111", "positions_angstrom": [[5.367, 4.294, 10.348], [2.27, 1.735, 8.566], [4.449, 5.534, 6.368], [8.019, 7.15, 5.375], [8.524, 3.012, 6.6], [0.057, 5.082, 10.624], [5.318, 6.712, 5.627], [0.569, 9.319, 8.816], [6.514, 10.289, 7.866], [2.749, 0.717, 9.714], [2.762, 7.369, 14.685], [5.806, 8.888, 9.934], [9.485, 1.576, 14.22], [1.298, 1.51, 11.983], [6.81, 8.898, 8.683], [-0.923, 2.89, 18.551], [5.598, 1.404, 6.003], [8.342, 9.042, 9.295], [6.651, 0.181, 6.268], [6.735, 7.722, 7.573], [9.37, 0.597, 8.019], [2.789, 1.613, 12.709], [8.494, 4.187, 7.712], [1.124, 5.967, 8.491], [9.398, 8.479, 7.066], [2.342, 7.92, 7.344], [1.857, 1.486, 6.978], [10.017, 3.575, 10.311], [3.983, 1.478, 10.377], [9.196, 8.206, 12.789], [8.38, 4.045, 12.663], [7.057, 4.287, 8.413], [3.833, 8.542, 14.463], [2.818, 5.676, 6.274], [5.484, 4.293, 8.758], [0.472, 7.42, 10.822], [4.62, 2.615, 6.5], [8.17, 0.663, 5.831], [8.886, 5.684, 7.296], [5.412, 8.838, 11.545], [1.291, 8.116, 15.081], [6.606, 8.344, 12.423], [1.88, 10.378, 6.746], [4.125, 7.835, 11.54], [0.683, 2.676, 10.995], [1.191, 6.112, 10.084], [4.791, 5.529, 7.963], [3.446, 6.461, 12.001], [4.889, 10.359, 12.146], [1.972, 9.331, 7.979], [1.638, 6.504, 7.024], [9.282, 5.433, 12.915], [0.282, 1.249, 13.216], [5.437, 4.151, 11.963], [9.27, 1.555, 6.696], [6.573, 7.714, 5.953], [2.646, 5.898, 10.672], [0.367, 1.914, 6.419], [4.869, 4.063, 5.768], [5.172, 2.599, 12.388], [4.868, 2.918, 8.102], [9.285, 6.987, 6.414], [3.149, 9.836, 8.971], [6.862, 4.511, 12.63], [9.59, 3.572, 8.74], [6.321, 9.27, 5.481], [4.267, 1.338, 11.958], [9.541, 9.507, 8.322], [1.619, 0.375, 10.857], [3.066, 2.214, 6.181], [4.415, 5.259, 12.501], [0.346, 6.641, 6.023], [3.359, 10.325, 22.433], [7.049, 10.23, 22.308], [8.789, 1.11, 22.752], [1.722, 1.223, 24.964], [4.048, 8.715, 21.568], [6.972, 10.315, 24.485], [3.539, 4.814, 22.352], [5.22, 7.91, 26.498], [5.191, 7.151, 20.973], [4.445, 2.411, 18.589], [1.692, 6.285, 22.916], [0.382, 9.743, 19.074], [8.721, 6.471, 24.975], [1.718, 5.096, 26.449], [6.975, 3.806, 26.071], [5.734, 6.874, 15.971], [3.473, 9.058, 26.069], [5.207, 3.658, 22.668], [-0.027, 7.587, 24.683], [3.47, 2.341, 24.678], [3.472, 7.589, 24.68], [1.72, 10.347, 26.432], [2.041, 3.433, 19.453], [8.76, 2.079, 20.896], [3.14, 1.253, 20.769], [-0.006, 6.293, 20.938], [5.221, 0.58, 22.796], [8.719, 6.2, 22.894], [8.72, 7.909, 26.498], [1.722, 6.47, 24.975], [1.634, 0.945, 22.878], [0.126, 4.905, 22.423], [4.046, 4.973, 17.907], [0.75, 9.492, 17.001], [5.221, 6.473, 24.972], [-0.021, 10.221, 22.368], [8.726, 2.656, 26.492], [1.787, 3.86, 22.1], [6.972, 9.06, 26.07], [3.218, 6.319, 20.902], [6.977, 5.065, 24.492], [-0.024, 2.34, 24.673], [-0.033, 10.312, 24.485], [7.186, 6.155, 20.768], [5.224, 10.352, 26.441], [1.616, 9.004, 22.494], [3.477, 10.313, 24.486], [8.726, 5.099, 26.449], [5.785, 4.028, 19.049], [1.722, 2.653, 26.498], [7.444, 0.704, 20.643], [6.758, 8.548, 21.252], [3.467, 5.063, 24.492], [3.471, 3.806, 26.073], [4.988, 7.752, 18.88], [5.222, 5.099, 26.443], [1.669, 7.537, 21.147], [6.856, 4.693, 22.204], [8.643, 7.492, 21.4], [5.28, 6.269, 22.808], [6.97, 7.59, 24.681], [8.724, 1.221, 24.965], [5.222, 2.659, 26.494], [-0.028, 9.056, 26.069], [5.222, 1.224, 24.966], [1.724, 7.907, 26.501], [8.721, 10.35, 26.44], [6.973, 2.34, 24.678], [8.761, 9.034, 22.736], [-0.096, 0.852, 20.458], [-0.026, 3.805, 26.071], [-0.028, 5.061, 24.49], [2.447, 10.443, 15.376], [9.205, 10.853, 17.872], [4.911, 5.436, 16.434], [1.941, 0.974, 18.218], [10.165, 2.031, 15.732], [6.453, 4.956, 17.469], [7.198, 3.325, 20.208], [8.845, 3.008, 13.77], [8.905, 3.746, 22.08], [5.075, 4.946, 20.585], [2.868, 2.001, 19.254], [6.612, 9.108, 14.839], [-0.043, 7.817, 16.593], [0.628, 6.245, 16.743], [8.177, 6.8, 10.786], [8.502, 0.418, 14.479], [7.46, 2.246, 16.921], [4.501, 9.847, 16.882], [5.171, 10.468, 19.492], [-0.326, 8.805, 20.723], [9.091, 1.922, 17.234], [8.685, 3.427, 11.192], [3.237, 6.185, 15.729], [5.416, 9.345, 18.271], [1.974, 8.808, 19.541], [9.478, 6.892, 11.818], [7.042, 9.359, 17.77], [-0.692, 8.036, 18.24], [5.036, 4.168, 15.31], [9.089, 7.784, 15.605], [2.391, 6.646, 13.197]]}, "run_times": ["melt and quench of 2 cells with the learned potential PET-MAD, 64 runs (175 atoms): 2,248 to 10,662 s each on 4 vCPUs (AMD EPYC, Intel Xeon).", "r²SCAN relaxation, 127 runs (175 atoms): 218 to 2,602 s each on 16 vCPUs (AMD EPYC, Intel Xeon).", "HSE06 single point, 2 runs (175 atoms): 895 to 1,028 s each on 16 vCPUs (AMD EPYC)."]}